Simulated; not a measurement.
{"formula": "Sc3Ir2Cu", "space_group": "P4/mmm", "property": "Bader charges", "method": {"name": "r²SCAN, with Bader's analysis of the density", "program": "our DFT code", "known_error": "In our tests on over 100 crystals, our DFT code's and VASP's mean charges of an element differed by 0.01 e in the median, and by about 0.3 e at most, in perchlorates, where our DFT code's match a calculation with all the electrons."}, "notes": ["Sites are numbered by element in the order of the structure's list, and are given only where an element's atoms differ by 0.05 e or more.", "A Bader charge is not an oxidation state: in a salt it's usually smaller, and in an alloy it also counts how the atoms share the space.", "Our own script averages the atoms' charges, and gives any maximum of the density on a bond between two like atoms of a non-metal or metalloid to those atoms.", "Electrons between the atoms, as in an electride, count as an atom's unless the density has a maximum there.", "The values leave out spin–orbit coupling."], "structure": {"cell": {"a": 3.173, "c": 9.969}, "sites": [["Sc", "1a", 0, 0, 0], ["Sc", "2g", 0, 0, 0.33], ["Ir", "2h", 0.5, 0.5, 0.1672], ["Cu", "1d", 0.5, 0.5, 0.5]], "relaxed_in": "r²SCAN", "starting_structure": "a calculated one from the Alexandria database"}, "values": {"mean_charges_e": {"Sc": 1.6, "Ir": -1.77, "Cu": -1.24}, "charges_of_unlike_sites_e": {"Sc1": 1.63, "Sc2": 1.58}, "mean_basin_volumes_Å3": {"Sc": 10.1, "Ir": 24.6, "Cu": 20.9}}, "ground_state": {"method": "r²SCAN", "program": "our DFT code", "energy_above_hull_meV_per_atom": 16, "magnetic_order": "none"}, "run_times": {"this_property": ["Our DFT code, r²SCAN single point with Bader charges (6 atoms, 864 k-points): 14 s on 4 vCPUs (AMD EPYC)."]}}